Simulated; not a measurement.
{"material": "amorphous Ti₀.₇Si₀.₃O₂ on InAlAs₂", "family": "amorphous insulators on silicon, germanium and other cubic channels", "design": {"channel": "InAlAs2", "host": "Ti", "guest": "Si", "share": 0.3, "nitrogen": 0}, "what": "one periodic stack of amorphous Ti₀.₇Si₀.₃O₂ and InAlAs₂(001), with two interfaces", "formula": "Al24In24Ti35As40O112Si15", "method": "A stack is periodic, with two abrupt interfaces on InAlAs₂(001), and has no native oxide, interlayer, hydrogen or fixed charge. Both of the channel's faces end in Al and In. The insulator has just enough extra anions to take the electrons of the faces' cut bonds. The channel is an unstrained, ordered cell of eight atoms, and not a random alloy. The insulator was melted and quenched between the faces by the learned potential PET-MAD, with every mass set to 25 u, under restraints that keep the channel whole, its back bonds free of anions, the anions apart and the film unpolarised. Then r²SCAN relaxed it for up to about eight steps at one k-point, with the channel's inner planes held, and lined up the two sides by the potentials at their atoms. The insulator's edges are medians over 6 cells of the glass alone, which PET-MAD quenched and r²SCAN relaxed. They are from PBE0 with 1/ε∞ of exact exchange, in one snapshot of PET-MAD's zero-point and 300 K vibrations. The channel's edges are HSE06's at r²SCAN's lattice, with the valence edge raised as spin–orbit coupling raises r²SCAN's. The code is our DFT code, but for the channel's lattice and spin–orbit shift and the glass's ε∞, which are VASP's.", "check_against_measurements": {"summary": "This method failed its check, against internal photoemission from one group on 12 channels and photoemission from seven groups on silicon. Between channels, a change in the insulator's conduction edge over the channel's valence edge was 0.68 eV off (root mean square), where 0.5 was allowed and predicting no change gives 0.70. A change of insulator was 0.69 eV off for electrons, against 0.64, and 0.87 for holes, against 0.92. Without silica, both were about twice as far off as predicting no change. Against internal photoemission, the conduction edges of insulators other than silica lay 0.5 eV too low on silicon, on average, and 0.5 eV too high on germanium. Barriers for holes were 0.7 eV too high on average, and Al₂O₃'s and HfO₂'s on silicon 0.9 to 2.3 eV too high. Nine of the alloy channels weren't compared, SiGe among them. The channel's gap, which the barrier for electrons subtracts, is unchecked, as are the density, the permittivity and the bonds.", "properties": {}}, "caveats": ["The potential feels no long-range field, and it sets where the ions near the interface end up, and so the interface's dipole. Melting eight pairs again in r²SCAN moved their mean barriers by up to 0.7 eV, and the standard errors leave that out.", "A stack has a gap if r²SCAN gives it over 0.3 eV at its one k-point. The others are averaged in, and the mean is unsound if they are the majority.", "By our own rule, a cell is partly crystallised if its cations' strongest Bragg peak is over half a perfect crystal's. Glassy ones have 0.15 to 0.4 of it, and some lie between.", "The hybrid's gaps of these glasses can miss those of real films by about 2 eV either way. Silica's is 9.9 eV against a measured 8.9 (Afanas'ev and Stesmans, 2000)."], "this_stack": {"electron_barrier_ev": 0.722, "hole_barrier_ev": 3.822, "r2scan_gap_at_one_k_point_ev": 1.005}, "mean_of_all_stacks": {"electron_barrier_ev": 0.887, "hole_barrier_ev": 3.653, "percent_with_a_gap": 100.0}, "partly_crystallised": false, "strongest_bragg_peak_of_the_cations": 0.334, "mean_atom_of_the_channel_faces": {"bonds_to_insulator_anions": 2.375, "bonds_to_insulator_cations": 0.625, "bonds_along_the_face": 0.0, "share_with_under_four_bonds": 0.0}, "largest_force_left_ev_angstrom": 0.098, "quench_ps": 13.8, "structure_from_learned_potential": {"lattice_angstrom": [[11.771, 0.0, 0.0], [0.0, 11.771, 0.0], [0.0, 0.0, 33.88]], "sites_fractional": [["Al", 0.0443, 0.0483, 0.4318], ["In", 0.2788, 0.2803, 0.4202], ["Al", 0.9747, 0.4669, 0.4429], ["In", 0.2509, 0.7495, 0.4366], ["Al", 0.4897, 0.0305, 0.4518], ["In", 0.7468, 0.2591, 0.4258], ["Al", 0.4919, 0.5012, 0.4354], ["In", 0.7305, 0.731, 0.4182], ["As", 0.1079, 0.3852, 0.3873], ["As", 0.4005, 0.12, 0.3896], ["As", 0.1123, 0.8768, 0.3939], ["As", 0.38, 0.6261, 0.3912], ["As", 0.6048, 0.3789, 0.3869], ["As", 0.8921, 0.128, 0.3903], ["As", 0.595, 0.8871, 0.3939], ["As", 0.8951, 0.6169, 0.3891], ["Al", 0.003, 0.2525, 0.3458], ["In", 0.2525, 0.9999, 0.3489], ["Al", 0.0001, 0.7505, 0.3479], ["In", 0.2492, 0.5037, 0.3458], ["Al", 0.5023, 0.2471, 0.3457], ["In", 0.7456, 0.9954, 0.3492], ["Al", 0.4986, 0.7538, 0.3482], ["In", 0.7507, 0.5005, 0.3468], ["As", 0.1142, 0.125, 0.304], ["As", 0.3858, 0.375, 0.304], ["As", 0.1142, 0.625, 0.304], ["As", 0.3858, 0.875, 0.304], ["As", 0.6142, 0.125, 0.304], ["As", 0.8858, 0.375, 0.304], ["As", 0.6142, 0.625, 0.304], ["As", 0.8858, 0.875, 0.304], ["Al", 0.0, 0.0, 0.2606], ["In", 0.25, 0.25, 0.2606], ["Al", 0.0, 0.5, 0.2606], ["In", 0.25, 0.75, 0.2606], ["Al", 0.5, 0.0, 0.2606], ["In", 0.75, 0.25, 0.2606], ["Al", 0.5, 0.5, 0.2606], ["In", 0.75, 0.75, 0.2606], ["As", 0.1142, 0.375, 0.2171], ["As", 0.3858, 0.125, 0.2171], ["As", 0.1142, 0.875, 0.2171], ["As", 0.3858, 0.625, 0.2171], ["As", 0.6142, 0.375, 0.2171], ["As", 0.8858, 0.125, 0.2171], ["As", 0.6142, 0.875, 0.2171], ["As", 0.8858, 0.625, 0.2171], ["Al", 0.0, 0.25, 0.1737], ["In", 0.25, 0.0, 0.1737], ["Al", 0.0, 0.75, 0.1737], ["In", 0.25, 0.5, 0.1737], ["Al", 0.5, 0.25, 0.1737], ["In", 0.75, 0.0, 0.1737], ["Al", 0.5, 0.75, 0.1737], ["In", 0.75, 0.5, 0.1737], ["As", 0.1142, 0.125, 0.1303], ["As", 0.3858, 0.375, 0.1303], ["As", 0.1142, 0.625, 0.1303], ["As", 0.3858, 0.875, 0.1303], ["As", 0.6142, 0.125, 0.1303], ["As", 0.8858, 0.375, 0.1303], ["As", 0.6142, 0.625, 0.1303], ["As", 0.8858, 0.875, 0.1303], ["Al", 0.0016, 0.9996, 0.0863], ["In", 0.2498, 0.2525, 0.0854], ["Al", 0.006, 0.4984, 0.0879], ["In", 0.2615, 0.7363, 0.088], ["Al", 0.5026, 0.9986, 0.088], ["In", 0.7575, 0.2346, 0.0835], ["Al", 0.4974, 0.4982, 0.0851], ["In", 0.7503, 0.7493, 0.087], ["As", 0.0933, 0.3611, 0.0449], ["As", 0.4106, 0.1394, 0.0476], ["As", 0.124, 0.8668, 0.0482], ["As", 0.3752, 0.6121, 0.0374], ["As", 0.6069, 0.3625, 0.044], ["As", 0.8922, 0.1076, 0.0367], ["As", 0.6061, 0.8647, 0.0451], ["As", 0.9016, 0.6373, 0.0451], ["Al", 0.9527, 0.2326, 0.9785], ["In", 0.2731, 0.9985, 0.0184], ["Al", 0.0357, 0.7438, 0.9987], ["In", 0.2126, 0.4868, 0.9988], ["Al", 0.4851, 0.3223, 0.9831], ["In", 0.7512, 0.9699, 0.0], ["Al", 0.4839, 0.7574, 0.9981], ["In", 0.7763, 0.479, 0.0176], ["Ti", 0.5056, 0.4287, 0.7971], ["Ti", 0.9591, 0.9912, 0.8492], ["Ti", 0.9994, 0.9157, 0.7603], ["Ti", 0.1278, 0.5208, 0.7147], ["Si", 0.5951, 0.1101, 0.9413], ["O", 0.9451, 0.981, 0.5641], ["O", 0.1089, 0.1903, 0.7008], ["O", 0.9501, 0.4686, 0.9149], ["O", 0.4985, 0.557, 0.8276], ["Ti", 0.0335, 0.5938, 0.922], ["O", 0.6224, 0.3593, 0.4952], ["O", 0.0971, 0.2054, 0.9675], ["O", 0.6241, 0.1315, 0.5357], ["O", 0.0052, 0.0822, 0.6319], ["Si", 0.5921, 0.5495, 0.9483], ["O", 0.6869, 0.1039, 0.9064], ["O", 0.1361, 0.6727, 0.7067], ["O", 0.2042, 0.3861, 0.8361], ["Ti", 0.5364, 0.7125, 0.5843], ["Ti", 0.8293, 0.3893, 0.9318], ["O", 0.8774, 0.2296, 0.9317], ["O", 0.9849, 0.5882, 0.4727], ["Si", 0.3413, 0.9396, 0.6892], ["O", 0.6405, 0.6902, 0.7166], ["O", 0.2934, 0.0622, 0.9568], ["Ti", 0.1943, 0.884, 0.8123], ["O", 0.7017, 0.8684, 0.5651], ["Ti", 0.7893, 0.5648, 0.5719], ["O", 0.503, 0.0541, 0.7853], ["Si", 0.6966, 0.1128, 0.4953], ["O", 0.9055, 0.2947, 0.6511], ["O", 0.4289, 0.3949, 0.6317], ["Si", 0.9011, 0.836, 0.9321], ["O", 0.4676, 0.446, 0.556], ["O", 0.7034, 0.942, 0.7392], ["O", 0.2269, 0.2464, 0.7727], ["O", 0.4264, 0.03, 0.5759], ["O", 0.8398, 0.4075, 0.4561], ["O", 0.5218, 0.3322, 0.8418], ["O", 0.1056, 0.0311, 0.76], ["Ti", 0.7268, 0.0206, 0.6962], ["Ti", 0.086, 0.3571, 0.5198], ["Ti", 0.9038, 0.3374, 0.5862], ["Ti", 0.3842, 0.4043, 0.6826], ["O", 0.1897, 0.4047, 0.9402], ["O", 0.5053, 0.0083, 0.934], ["Ti", 0.0249, 0.92, 0.5239], ["O", 0.0906, 0.7896, 0.5583], ["Ti", 0.775, 0.3764, 0.5059], ["O", 0.768, 0.3966, 0.5646], ["O", 0.9207, 0.9112, 0.8924], ["Ti", 0.2051, 0.0957, 0.4923], ["O", 0.4799, 0.512, 0.7001], ["O", 0.7329, 0.4656, 0.688], ["O", 0.4233, 0.2436, 0.528], ["Si", 0.9055, 0.0642, 0.5989], ["O", 0.6193, 0.4792, 0.7654], ["Ti", 0.0286, 0.6674, 0.5128], ["O", 0.9162, 0.1337, 0.8579], ["Si", 0.4016, 0.4797, 0.5955], ["O", 0.0642, 0.3726, 0.5886], ["O", 0.9176, 0.6406, 0.5575], ["Ti", 0.472, 0.0996, 0.5314], ["O", 0.9277, 0.7034, 0.9166], ["O", 0.9613, 0.8072, 0.4976], ["O", 0.0766, 0.3821, 0.4699], ["O", 0.3908, 0.8699, 0.981], ["Si", 0.3811, 0.9602, 0.9435], ["O", 0.3336, 0.8901, 0.9065], ["O", 0.985, 0.4849, 0.6979], ["O", 0.7019, 0.1726, 0.832], ["O", 0.603, 0.1185, 0.702], ["O", 0.7218, 0.5005, 0.9564], ["O", 0.6832, 0.8878, 0.6691], ["O", 0.7041, 0.7606, 0.4804], ["Ti", 0.2002, 0.1322, 0.7383], ["Ti", 0.5612, 0.1777, 0.82], ["O", 0.295, 0.262, 0.8991], ["Ti", 0.7897, 0.1935, 0.8819], ["O", 0.6784, 0.6504, 0.5954], ["O", 0.1699, 0.1314, 0.4402], ["O", 0.3364, 0.2982, 0.9856], ["Ti", 0.2371, 0.2358, 0.9513], ["O", 0.1926, 0.9572, 0.5239], ["Si", 0.2317, 0.3788, 0.7894], ["O", 0.7348, 0.5466, 0.5176], ["O", 0.8689, 0.0928, 0.7021], ["O", 0.5377, 0.2605, 0.7714], ["O", 0.4588, 0.8782, 0.6999], ["O", 0.18, 0.7078, 0.4947], ["O", 0.8727, 0.7861, 0.6193], ["Ti", 0.4737, 0.3786, 0.5073], ["O", 0.1721, 0.2207, 0.5194], ["O", 0.1151, 0.5149, 0.5368], ["O", 0.6117, 0.125, 0.4561], ["O", 0.75, 0.3433, 0.8884], ["O", 0.0948, 0.6251, 0.9728], ["O", 0.7947, 0.0153, 0.6221], ["O", 0.4686, 0.1444, 0.8653], ["O", 0.651, 0.1097, 0.9837], ["Si", 0.4079, 0.9151, 0.6016], ["O", 0.224, 0.877, 0.7008], ["O", 0.401, 0.3769, 0.4541], ["O", 0.3606, 0.4222, 0.7794], ["O", 0.1131, 0.979, 0.8431], ["Si", 0.374, 0.8136, 0.8697], ["O", 0.5238, 0.8317, 0.7724], ["O", 0.9981, 0.8554, 0.71], ["O", 0.337, 0.0626, 0.7146], ["O", 0.4815, 0.5417, 0.4873], ["O", 0.902, 0.9456, 0.8003], ["Ti", 0.7442, 0.8658, 0.6177], ["O", 0.3196, 0.9362, 0.7857], ["Ti", 0.5919, 0.8332, 0.7242], ["O", 0.3844, 0.4678, 0.8866], ["O", 0.881, 0.3639, 0.9864], ["O", 0.6205, 0.5957, 0.4386], ["Ti", 0.6168, 0.624, 0.4934], ["O", 0.1524, 0.572, 0.8877], ["O", 0.4255, 0.6951, 0.8849], ["Ti", 0.019, 0.7357, 0.6031], ["Ti", 0.8696, 0.4422, 0.6671], ["Si", 0.4537, 0.9262, 0.7968], ["Si", 0.4742, 0.5714, 0.8739], ["O", 0.5657, 0.6717, 0.9678], ["Ti", 0.4472, 0.2752, 0.8879], ["Ti", 0.6613, 0.8758, 0.5136], ["O", 0.5861, 0.5537, 0.9003], ["O", 0.4401, 0.61, 0.6049], ["O", 0.0897, 0.8107, 0.7823], ["O", 0.2363, 0.4511, 0.6859], ["Ti", 0.4875, 0.1603, 0.7331], ["O", 0.0368, 0.0287, 0.4833], ["O", 0.0952, 0.8026, 0.6429], ["O", 0.5008, 0.4569, 0.9634], ["O", 0.2619, 0.7832, 0.8442], ["O", 0.2654, 0.4741, 0.5905], ["O", 0.5264, 0.847, 0.6126], ["Ti", 0.2683, 0.818, 0.5237], ["O", 0.0843, 0.595, 0.6115], ["O", 0.3482, 0.8346, 0.4807], ["O", 0.3404, 0.9529, 0.641], ["O", 0.7581, 0.9897, 0.4958], ["O", 0.8776, 0.1883, 0.581], ["O", 0.5218, 0.2358, 0.9388], ["O", 0.1468, 0.4592, 0.7636], ["O", 0.5493, 0.7272, 0.5308], ["O", 0.9976, 0.8492, 0.9662], ["O", 0.87, 0.4916, 0.616], ["Ti", 0.6223, 0.5384, 0.717], ["Si", 0.1326, 0.4944, 0.5847], ["Ti", 0.9753, 0.1674, 0.6747], ["O", 0.533, 0.959, 0.4979], ["O", 0.7867, 0.2154, 0.4884], ["Ti", 0.2296, 0.438, 0.8875], ["O", 0.3516, 0.8202, 0.5715], ["O", 0.4122, 0.2688, 0.7059], ["O", 0.7813, 0.8658, 0.952], ["Si", 0.1126, 0.8004, 0.6904], ["O", 0.3659, 0.0797, 0.4831], ["O", 0.934, 0.3464, 0.529], ["O", 0.4617, 0.8888, 0.8431]]}, "structure_after_r2scan": {"lattice_angstrom": [[11.771, 0.0, 0.0], [0.0, 11.771, 0.0], [0.0, 0.0, 33.88]], "sites_fractional": [["Al", 0.0385, 0.0456, 0.4327], ["In", 0.2757, 0.2795, 0.4203], ["Al", 0.9686, 0.4734, 0.4434], ["In", 0.2465, 0.7504, 0.4385], ["Al", 0.4887, 0.0275, 0.4519], ["In", 0.7439, 0.2594, 0.4263], ["Al", 0.4909, 0.5055, 0.4363], ["In", 0.7294, 0.7323, 0.4198], ["As", 0.1059, 0.3853, 0.3882], ["As", 0.3991, 0.1207, 0.3904], ["As", 0.11, 0.8766, 0.3949], ["As", 0.3772, 0.6292, 0.3926], ["As", 0.6027, 0.3803, 0.3881], ["As", 0.8898, 0.1299, 0.3909], ["As", 0.5938, 0.8864, 0.3949], ["As", 0.8937, 0.6189, 0.3906], ["Al", 0.0029, 0.2525, 0.3458], ["In", 0.2514, 0.9995, 0.3491], ["Al", 1.0, 0.7501, 0.3478], ["In", 0.2488, 0.5033, 0.3463], ["Al", 0.5018, 0.2477, 0.3458], ["In", 0.7447, 0.9956, 0.3494], ["Al", 0.4976, 0.7536, 0.3484], ["In", 0.7504, 0.5001, 0.3471], ["As", 0.1142, 0.125, 0.304], ["As", 0.3858, 0.375, 0.304], ["As", 0.1142, 0.625, 0.304], ["As", 0.3858, 0.875, 0.304], ["As", 0.6142, 0.125, 0.304], ["As", 0.8858, 0.375, 0.304], ["As", 0.6142, 0.625, 0.304], ["As", 0.8858, 0.875, 0.304], ["Al", 0.0, 0.0, 0.2606], ["In", 0.25, 0.25, 0.2606], ["Al", 0.0, 0.5, 0.2606], ["In", 0.25, 0.75, 0.2606], ["Al", 0.5, 0.0, 0.2606], ["In", 0.75, 0.25, 0.2606], ["Al", 0.5, 0.5, 0.2606], ["In", 0.75, 0.75, 0.2606], ["As", 0.1142, 0.375, 0.2171], ["As", 0.3858, 0.125, 0.2171], ["As", 0.1142, 0.875, 0.2171], ["As", 0.3858, 0.625, 0.2171], ["As", 0.6142, 0.375, 0.2171], ["As", 0.8858, 0.125, 0.2171], ["As", 0.6142, 0.875, 0.2171], ["As", 0.8858, 0.625, 0.2171], ["Al", 0.0, 0.25, 0.1737], ["In", 0.25, 0.0, 0.1737], ["Al", 0.0, 0.75, 0.1737], ["In", 0.25, 0.5, 0.1737], ["Al", 0.5, 0.25, 0.1737], ["In", 0.75, 0.0, 0.1737], ["Al", 0.5, 0.75, 0.1737], ["In", 0.75, 0.5, 0.1737], ["As", 0.1142, 0.125, 0.1303], ["As", 0.3858, 0.375, 0.1303], ["As", 0.1142, 0.625, 0.1303], ["As", 0.3858, 0.875, 0.1303], ["As", 0.6142, 0.125, 0.1303], ["As", 0.8858, 0.375, 0.1303], ["As", 0.6142, 0.625, 0.1303], ["As", 0.8858, 0.875, 0.1303], ["Al", 0.002, 0.9995, 0.0864], ["In", 0.2499, 0.252, 0.0854], ["Al", 0.0052, 0.4995, 0.0871], ["In", 0.2603, 0.7378, 0.0879], ["Al", 0.5011, 0.9999, 0.0877], ["In", 0.7568, 0.2356, 0.0838], ["Al", 0.4966, 0.4993, 0.0851], ["In", 0.7497, 0.7504, 0.0872], ["As", 0.0935, 0.3609, 0.0441], ["As", 0.411, 0.1422, 0.0464], ["As", 0.1242, 0.8685, 0.0473], ["As", 0.3747, 0.6139, 0.0368], ["As", 0.6059, 0.3633, 0.0437], ["As", 0.8932, 0.1107, 0.0373], ["As", 0.6045, 0.8646, 0.045], ["As", 0.9033, 0.6419, 0.0447], ["Al", 0.9587, 0.2432, 0.9821], ["In", 0.2726, 0.0012, 0.0176], ["Al", 0.0366, 0.7465, 0.9976], ["In", 0.2148, 0.4866, 0.9978], ["Al", 0.486, 0.3259, 0.9828], ["In", 0.7519, 0.971, 0.0014], ["Al", 0.4828, 0.7606, 0.9977], ["In", 0.7707, 0.4883, 0.0185], ["Ti", 0.5165, 0.4319, 0.7978], ["Ti", 0.9588, 1.0, 0.8511], ["Ti", 0.994, 0.9195, 0.7624], ["Ti", 0.156, 0.5239, 0.7156], ["Si", 0.5985, 0.1124, 0.9427], ["O", 0.9448, 0.9926, 0.5689], ["O", 0.1438, 0.1485, 0.7072], ["O", 0.9539, 0.4733, 0.9166], ["O", 0.4969, 0.5613, 0.8265], ["Ti", 0.0363, 0.6002, 0.9206], ["O", 0.6186, 0.3627, 0.4947], ["O", 0.1005, 0.2105, 0.9677], ["O", 0.6199, 0.1306, 0.5371], ["O", 0.016, 0.0817, 0.6374], ["Si", 0.5919, 0.5542, 0.9472], ["O", 0.6943, 0.1069, 0.9088], ["O", 0.1689, 0.6786, 0.7142], ["O", 0.2173, 0.3808, 0.8343], ["Ti", 0.5425, 0.7108, 0.5879], ["Ti", 0.8319, 0.3969, 0.9341], ["O", 0.8823, 0.2364, 0.9348], ["O", 0.9733, 0.5884, 0.4767], ["Si", 0.3573, 0.9381, 0.6889], ["O", 0.6549, 0.6875, 0.7239], ["O", 0.2957, 0.067, 0.9555], ["Ti", 0.1848, 0.9039, 0.8128], ["O", 0.7099, 0.8688, 0.5686], ["Ti", 0.7883, 0.5594, 0.5751], ["O", 0.5178, 0.0621, 0.7847], ["Si", 0.6928, 0.1128, 0.4967], ["O", 0.9332, 0.2807, 0.6751], ["O", 0.4459, 0.3956, 0.6316], ["Si", 0.9005, 0.8396, 0.9324], ["O", 0.4622, 0.4482, 0.5555], ["O", 0.7123, 0.9284, 0.7389], ["O", 0.252, 0.23, 0.7746], ["O", 0.4167, 0.0296, 0.5746], ["O", 0.8362, 0.4087, 0.4575], ["O", 0.53, 0.3374, 0.842], ["O", 0.1111, 0.0221, 0.7697], ["Ti", 0.7481, 0.0057, 0.6961], ["Ti", 0.0871, 0.3564, 0.5191], ["Ti", 0.9056, 0.3364, 0.5842], ["Ti", 0.4121, 0.4019, 0.6833], ["O", 0.1931, 0.4058, 0.9377], ["O", 0.5089, 0.0114, 0.9342], ["Ti", 0.0149, 0.9267, 0.5267], ["O", 0.087, 0.7903, 0.5615], ["Ti", 0.77, 0.3759, 0.5061], ["O", 0.7667, 0.3954, 0.5636], ["O", 0.9144, 0.9198, 0.8934], ["Ti", 0.2025, 0.0929, 0.4927], ["O", 0.5157, 0.4991, 0.7026], ["O", 0.7727, 0.4678, 0.6984], ["O", 0.4202, 0.2447, 0.5274], ["Si", 0.9106, 0.0667, 0.607], ["O", 0.6433, 0.4807, 0.772], ["Ti", 0.0197, 0.6694, 0.5157], ["O", 0.9264, 0.1442, 0.8607], ["Si", 0.4037, 0.4787, 0.5965], ["O", 0.0636, 0.3673, 0.591], ["O", 0.9172, 0.6275, 0.5611], ["Ti", 0.4678, 0.1, 0.531], ["O", 0.9296, 0.7093, 0.9153], ["O", 0.948, 0.8083, 0.5041], ["O", 0.0715, 0.3881, 0.4703], ["O", 0.3902, 0.873, 0.9797], ["Si", 0.3832, 0.9645, 0.9425], ["O", 0.337, 0.8979, 0.9044], ["O", 0.0188, 0.5024, 0.6928], ["O", 0.7133, 0.1776, 0.8343], ["O", 0.6338, 0.1126, 0.702], ["O", 0.7224, 0.508, 0.9562], ["O", 0.6889, 0.8713, 0.6697], ["O", 0.6986, 0.7644, 0.4825], ["Ti", 0.2327, 0.0994, 0.7473], ["Ti", 0.5758, 0.1849, 0.8201], ["O", 0.3047, 0.2636, 0.8981], ["Ti", 0.7986, 0.199, 0.8862], ["O", 0.6867, 0.6548, 0.6013], ["O", 0.1654, 0.1273, 0.4415], ["O", 0.3365, 0.3039, 0.9847], ["Ti", 0.2395, 0.2388, 0.9501], ["O", 0.1811, 0.959, 0.5258], ["Si", 0.2475, 0.3667, 0.7881], ["O", 0.7288, 0.5511, 0.5215], ["O", 0.8959, 0.0578, 0.7112], ["O", 0.5601, 0.2639, 0.7703], ["O", 0.4663, 0.8579, 0.6937], ["O", 0.1679, 0.7078, 0.4964], ["O", 0.8884, 0.7803, 0.6226], ["Ti", 0.4683, 0.38, 0.5067], ["O", 0.1729, 0.2211, 0.519], ["O", 0.1192, 0.5089, 0.5389], ["O", 0.6083, 0.1237, 0.4578], ["O", 0.7534, 0.3465, 0.8908], ["O", 0.0968, 0.6289, 0.9711], ["O", 0.8079, 0.0059, 0.6319], ["O", 0.4811, 0.147, 0.8645], ["O", 0.6512, 0.1109, 0.9854], ["Si", 0.3988, 0.9161, 0.6011], ["O", 0.2357, 0.8908, 0.7055], ["O", 0.3988, 0.381, 0.4547], ["O", 0.3744, 0.414, 0.777], ["O", 0.1146, 0.9853, 0.8496], ["Si", 0.3768, 0.8246, 0.8668], ["O", 0.5097, 0.8448, 0.7683], ["O", 0.0141, 0.8491, 0.7132], ["O", 0.3736, 0.0552, 0.7162], ["O", 0.4779, 0.5469, 0.4882], ["O", 0.899, 0.9593, 0.8023], ["Ti", 0.7566, 0.8552, 0.62], ["O", 0.3169, 0.973, 0.7868], ["Ti", 0.5959, 0.8275, 0.7234], ["O", 0.384, 0.4787, 0.8864], ["O", 0.8785, 0.3716, 0.9883], ["O", 0.6218, 0.5963, 0.441], ["Ti", 0.6135, 0.6261, 0.4954], ["O", 0.1531, 0.5737, 0.8853], ["O", 0.4266, 0.7053, 0.8819], ["Ti", 0.0342, 0.734, 0.6083], ["Ti", 0.8984, 0.431, 0.6725], ["Si", 0.4524, 0.9419, 0.795], ["Si", 0.4738, 0.5797, 0.8728], ["O", 0.5638, 0.675, 0.9672], ["Ti", 0.454, 0.2758, 0.8878], ["Ti", 0.6606, 0.8773, 0.5166], ["O", 0.5859, 0.5623, 0.8992], ["O", 0.4406, 0.6095, 0.6064], ["O", 0.0774, 0.8165, 0.7889], ["O", 0.2684, 0.4592, 0.6876], ["Ti", 0.5158, 0.16, 0.7323], ["O", 0.027, 0.0275, 0.4844], ["O", 0.1174, 0.7943, 0.6477], ["O", 0.5032, 0.4584, 0.9616], ["O", 0.2679, 0.7996, 0.8392], ["O", 0.2674, 0.4657, 0.5948], ["O", 0.5181, 0.8491, 0.6107], ["Ti", 0.2543, 0.8173, 0.5264], ["O", 0.0878, 0.5882, 0.6133], ["O", 0.3386, 0.834, 0.4843], ["O", 0.3407, 0.9591, 0.6418], ["O", 0.7567, 0.9906, 0.4986], ["O", 0.8687, 0.1921, 0.594], ["O", 0.5259, 0.2376, 0.939], ["O", 0.1594, 0.4408, 0.7613], ["O", 0.5504, 0.7279, 0.535], ["O", 0.9997, 0.8535, 0.9655], ["O", 0.8682, 0.465, 0.6195], ["Ti", 0.6519, 0.5346, 0.7233], ["Si", 0.1356, 0.4868, 0.5866], ["Ti", 0.0016, 0.1446, 0.6858], ["O", 0.5324, 0.9576, 0.499], ["O", 0.7821, 0.2163, 0.4901], ["Ti", 0.2317, 0.4416, 0.8856], ["O", 0.3312, 0.8225, 0.5745], ["O", 0.439, 0.2628, 0.7034], ["O", 0.7814, 0.8649, 0.9535], ["Si", 0.1323, 0.8005, 0.6954], ["O", 0.363, 0.076, 0.4837], ["O", 0.9349, 0.3367, 0.5294], ["O", 0.4648, 0.9006, 0.8406]]}, "definitions": "The barrier for holes is the channel's valence edge less the insulator's, and that for electrons is the insulator's conduction edge less the channel's. By our own rule, the glass's valence edge passes over one filled level for every 20 anions, which in oxides usually puts it 0.2 to 0.7 eV under the highest, and with nitrogen can put it further. Its conduction edge passes over up to as many empty levels that are spread over fewer than ten atoms.", "run_times": ["r²SCAN and HSE06 on the channel's crystal in our DFT code (8 atoms): 322 s on 16 vCPUs (Intel Xeon).", "melt, quench and vibrations of the glass with PET-MAD, 6 runs (108 atoms): 1,566 to 6,342 s each on 4 vCPUs (AMD EPYC, Intel Xeon).", "r²SCAN relaxation of the glass in our DFT code, 6 runs (108 atoms): 240 to 844 s each on 16 vCPUs (AMD EPYC, Intel Xeon).", "levels of the glass in our DFT code, once with HSE06 and twice with dielectric-dependent PBE0, 6 runs (108 atoms): 323 to 597 s each on 16 vCPUs (AMD EPYC, Intel Xeon).", "melt and quench of the insulator on the channel with PET-MAD, 10 runs (250 atoms): 665 to 2,977 s each on 16 vCPUs (AMD EPYC, Intel Xeon).", "r²SCAN relaxation of the stack in our DFT code, 10 runs (250 atoms): 241 to 758 s each on 16 vCPUs (AMD EPYC, Intel Xeon)."]}